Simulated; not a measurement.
{"formula": "Sc6InSn", "space_group": "P4/mmm", "property": "plasma frequency and Fermi velocity", "method": {"name": "r²SCAN", "program": "The DFT code and BoltzTraP2 26.3.1", "known_error": "In our tests on 28 metals, its plasma frequencies missed the measured ones by 13% in the median and were mostly too high, most of all in the magnets Fe and FeSn, at 1.7 and 2.6 times the measured."}, "notes": ["BoltzTraP2 interpolated the bands from 720 irreducible k-points. The sums over the Fermi surface are at 300 K, without spin–orbit coupling. The plasma frequency is Drude's, unscreened. All electrons are taken to have one mean free path λ, which isn't calculated. Correlations that make electrons heavier are left out.", "These are the figures of the magnetic order that is given, and can change much with that order.", "The remaining notes are on the crystal's structure and ground state.", "r²SCAN can give a metal moments that are too large, or that the real one lacks, and can choose the wrong order."], "structure": {"cell": {"a": 4.521, "c": 9.035}, "sites": [["Sc", "1a", 0, 0, 0], ["Sc", "1b", 0, 0, 0.5], ["Sc", "4i", 0, 0.5, 0.2496], ["In", "1c", 0.5, 0.5, 0], ["Sn", "1d", 0.5, 0.5, 0.5]], "relaxed_in": "r²SCAN", "starting_structure": "a calculated one from the Alexandria database"}, "values": {"plasma_frequency_eV": 2.74, "rms_fermi_velocity_1e5_m_per_s": 3.1, "resistivity_times_mean_free_path_1e-16_ohm_m2": 22.1, "lowest_plasma_frequency_eV": 2.59, "highest_plasma_frequency_eV": 2.81, "resistivity_times_mean_free_path_along_best_axis_1e-16_ohm_m2": 20.9, "resistivity_times_mean_free_path_along_worst_axis_1e-16_ohm_m2": 24.7, "spin_polarisation_of_current_percent": 28}, "ground_state": {"method": "r²SCAN", "program": "dft", "energy_above_hull_meV_per_atom": 14, "magnetic_order": "ferromagnetic"}, "notes_on_the_results": {"notes": ["The plasma frequency is 2.81 eV in the ab plane and 2.59 along c, with a root mean square of 2.74.", "The resistivity times λ is 20.9 × 10⁻¹⁶ Ω m² in the ab plane and 24.7 along c, with a harmonic mean of 22.1.", "The mean plasma frequency is 2.19 eV for the majority spin and 1.65 eV for the minority spin, which add in squares. In these sums the two spins have 0.57 and 0.12 states per eV and atom, with root-mean-square velocities of 2.73 and 4.41 × 10⁵ m/s. With one relaxation time, the current's spin polarisation is 28%, in favour of the majority spin."]}, "run_times": {"this_property": ["r²SCAN single point with band energies, 7 runs (8 atoms, 486 k-points, spin-polarised): from 12 s (bands at 50 k-points) to 34 s (bands at 720 k-points) on 16 vCPUs (AMD EPYC), summing to 2.6 min.", "BoltzTraP2, band interpolation and Boltzmann transport, 4 runs (8 atoms, 16 bands): from 3 s (50 irreducible k-points) to 8 s (720 irreducible k-points) on 4 vCPUs (AMD EPYC), summing to 19 s.", "Together these used 43 vCPU-minutes."]}}